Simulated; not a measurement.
{"formula": "C32H16Cl2GeN8", "space_group": "P-1", "property": "relaxed structure and formation energy", "method": {"name": "r²SCAN+rVV10", "program": "dft", "known_error": "On molecular and organic crystals with hydrogen in our tests, none with a Hubbard U, it put 14 formation energies 0.1 eV per atom below their measured enthalpies, and made volumes 5% too small, on average. Its competing phases and elements may have used any of our builds. Put on one zero, their energies agreed within 0.13 meV per atom in nine of ten, but about one magnetic run in fifty ended in another state."}, "notes": ["The hull is built from a list of measured and predicted phases of these elements, in the same method. Most of those were relaxed by a learned potential and then loosely by DFT, which in a few left the potential's cell as it was.", "The formation energy leaves out zero-point energy, which matters with so much hydrogen.", "The cohesive energy is relative to free atoms, and not to free molecules.", "An organic compound can lie far above the hull and still keep, since its bonds change only over high barriers.", "The groups are judged by their atoms' distances, and leave out bonds to metals.", "A label such as C1 counts that element's sites, in the structure's order.", "Our list of phases has no other structure of this formula, so none was compared."], "caution": "Some of these results are doubtful; see the notes after them.", "structure": {"cell": {"a": 7.071, "b": 8.579, "c": 10.861, "alpha": 73.88, "beta": 80.43, "gamma": 84.42}, "sites": [["Ge", "1a", 0, 0, 0], ["C", "2i", 0.0029, 0.2101, 0.1766], ["C", "2i", 0.0322, 0.6759, 0.6237], ["C", "2i", 0.0631, 0.7844, 0.6915], ["C", "2i", 0.1116, 0.709, 0.4938], ["C", "2i", 0.1735, 0.9198, 0.6323], ["C", "2i", 0.1739, 0.0059, 0.7292], ["C", "2i", 0.1802, 0.309, 0.9746], ["C", "2i", 0.2217, 0.8446, 0.4342], ["C", "2i", 0.2553, 0.2221, 0.7952], ["C", "2i", 0.2552, 0.9512, 0.5029], ["C", "2i", 0.3036, 0.4259, 0.883], ["C", "2i", 0.3524, 0.3699, 0.7719], ["C", "2i", 0.3726, 0.569, 0.8898], ["C", "2i", 0.4573, 0.4033, 0.3288], ["C", "2i", 0.4737, 0.4534, 0.6652], ["C", "2i", 0.4927, 0.6537, 0.7822], ["N", "2i", 0.0658, 0.9248, 0.8423], ["N", "2i", 0.112, 0.3191, 0.0927], ["N", "2i", 0.1535, 0.1889, 0.9181], ["N", "2i", 0.2641, 0.1403, 0.7078], ["H", "2i", 0.0516, 0.4291, 0.3284], ["H", "2i", 0.0892, 0.6291, 0.4363], ["H", "2i", 0.281, 0.8657, 0.3326], ["H", "2i", 0.3407, 0.0557, 0.4574], ["H", "2i", 0.3333, 0.6137, 0.975], ["H", "2i", 0.3643, 0.334, 0.4116], ["H", "2i", 0.4514, 0.234, 0.2155], ["H", "2i", 0.5129, 0.4061, 0.5814], ["Cl", "2i", 0.2656, 0.858, 0.0817]], "relaxed_in": "r²SCAN+rVV10", "before_relaxation": {"source": "a measured one from the Crystallography Open Database", "space_group": "P-1", "cell": {"a": 7.365, "b": 8.704, "c": 10.966, "alpha": 73.85, "beta": 80.61, "gamma": 86.39}, "sites": [["Ge", "1a", 0, 0, 0], ["C", "2i", 0.0037, 0.2066, 0.1769], ["C", "2i", 0.0343, 0.6795, 0.6253], ["C", "2i", 0.0612, 0.7878, 0.6943], ["C", "2i", 0.1131, 0.7102, 0.5008], ["C", "2i", 0.1693, 0.9206, 0.635], ["C", "2i", 0.1717, 0.0053, 0.7335], ["C", "2i", 0.1775, 0.3097, 0.974], ["C", "2i", 0.2237, 0.8468, 0.4422], ["C", "2i", 0.2496, 0.2191, 0.7967], ["C", "2i", 0.2514, 0.9479, 0.5105], ["C", "2i", 0.2998, 0.4252, 0.8854], ["C", "2i", 0.3628, 0.3607, 0.7798], ["C", "2i", 0.3694, 0.5657, 0.889], ["C", "2i", 0.4682, 0.4027, 0.3204], ["C", "2i", 0.4684, 0.4542, 0.6683], ["C", "2i", 0.4866, 0.647, 0.7889], ["N", "2i", 0.0651, 0.9252, 0.8434], ["N", "2i", 0.1134, 0.3169, 0.0928], ["N", "2i", 0.1527, 0.1896, 0.9186], ["N", "2i", 0.2611, 0.1418, 0.7114], ["H", "2i", 0.0361, 0.4112, 0.3359], ["H", "2i", 0.0947, 0.6411, 0.453], ["H", "2i", 0.277, 0.8666, 0.3566], ["H", "2i", 0.3263, 0.0359, 0.4728], ["H", "2i", 0.3354, 0.6043, 0.9606], ["H", "2i", 0.3923, 0.339, 0.3898], ["H", "2i", 0.4614, 0.2606, 0.2064], ["H", "2i", 0.4943, 0.4233, 0.5926], ["Cl", "2i", 0.2702, 0.8556, 0.0888]]}}, "values": {"formation_energy_eV_per_atom": -0.005, "energy_above_hull_meV_per_atom": 218, "cohesive_energy_eV_per_atom": 5.58, "band_gap_eV": 1.06, "gap_is_direct": false, "least_direct_gap_eV": 1.1, "density_g_per_cm3": 1.75, "volume_Å3_per_atom": 10.56, "magnetic_order": "none", "covalent_groups_of_non_metals_per_formula_unit": {"C32H16N8": 1}, "dimensions_of_bonding": 0, "is_polar": false, "nearest_neighbours_Å": {"C–H": 1.08, "C–N": 1.32, "C–C": 1.39, "Ge–N": 1.95, "Ge–Cl": 2.3}, "neighbours": {"Ge": "4 N (2 at 1.95 and 2 at 1.96 Å) and 2 Cl at 2.30 Å [GeN₄Cl₂ octahedron]", "C1, C6, C7 and C9": "2 N at 1.32 to 1.38 Å and 1 C at 1.44 to 1.45 Å", "C2, C4, C8, C10, C13, C14, C15 and C16": "1 H at 1.08 to 1.09 Å and 2 C at 1.39 to 1.40 Å (C–C–C 117 to 121°)", "C3, C5, C11 and C12": "3 C at 1.39 to 1.45 Å", "N1 and N3": "2 C at 1.38 Å (109° apart) and 1 Ge at 1.95 to 1.96 Å", "N2 and N4": "2 C at 1.32 Å (123° apart)", "H1, H2, H3, H4, H5, H6, H7 and H8": "1 C at 1.08 to 1.09 Å", "Cl": "1 Ge at 2.30 Å"}, "lowest_mixture_of_other_formulas": [{"formula": "C", "share_of_atoms": 0.517}, {"formula": "NH4Cl", "space_group": "P-43m", "share_of_atoms": 0.203, "formation_energy_eV_per_atom": -0.706, "structure_is_from": "the Materials Project"}, {"formula": "C3H6N6", "space_group": "P2_1/c", "share_of_atoms": 0.127, "formation_energy_eV_per_atom": -0.23}, {"formula": "NH3", "space_group": "P2_13", "share_of_atoms": 0.102, "formation_energy_eV_per_atom": -0.365, "structure_is_from": "the Materials Project"}, {"formula": "Ge2N3H", "space_group": "Cmc2_1", "share_of_atoms": 0.051, "formation_energy_eV_per_atom": -0.26, "structure_is_from": "our own calculations"}], "energy_above_that_mixture_meV_per_atom": 218}, "measured": ["Measured at an unlisted temperature: a = 7.365 Å, b = 8.704 Å, c = 10.966 Å, α = 73.85°, β = 80.61° and γ = 86.39° (Acta Crystallographica C, 2003; COD 2013291). The relaxed volume is 6.4% smaller. In the measured cell, the relaxed fractional coordinates put every atom but H within 0.14 Å of its measured place, and every H within 0.29 Å. A measured place of H is often rough, above all where it was found with X-rays, which hardly see H and put it too near the atom that it is bonded to."], "notes_on_the_results": {"notes": ["DFT reaches this structure both by itself and after a learned potential has taken the relaxation's first steps. No distortion of lower symmetry was looked for, except any that an order of spins or orbitals brings, so the crystal may be unstable against one.", "Its volume ends 6% smaller than in the measured structure from which it began. The calculation leaves out thermal and zero-point expansion.", "The strongest bonds, judged by their lengths, form separate GeC₃₂N₈H₁₆Cl₂ groups, and the shortest contact between those is H–H at 2.06 Å. Between atoms other than H it is C–C at 3.13 Å.", "The formation energy is relative to diamond Ge, graphite, N₂ molecules, H₂ molecules and Cl₂ molecules.", "No moments survive from a start with parallel spins.", "The band gap is indirect, from Γ to the zone-boundary point k = (0, 0, 0.5). The least direct gap lies at Γ. Here k is in the reciprocal axes of the conventional cell.", "In our tests on crystals of molecules, so narrow a gap in r²SCAN+rVV10 was typically 25 to 40% narrower than HSE06's, which may itself be too narrow."]}, "run_times": {"relaxation_and_ground_state": ["The learned potential PET-MAD, first guess at the structure, which DFT may not use (59 atoms): 26 s on 4 vCPUs (Intel Xeon).", "r²SCAN+rVV10 single point, 2 runs (59 atoms, 18 k-points, spin-polarised): 18 to 19 s each on 16 vCPUs (Intel Xeon).", "r²SCAN+rVV10 relaxation, 4 runs (59 atoms): from 14 s (18 k-points, 2 steps) to 83 s (18 k-points, 11 steps) on 16 vCPUs (Intel Xeon), summing to 2.8 min.", "r²SCAN+rVV10 single point with band energies, 2 runs (59 atoms, 18 k-points): 17 s (bands at 30 k-points) and 40 s (bands at 81 k-points) on 16 vCPUs.", "Together these used 72 vCPU-minutes."]}}